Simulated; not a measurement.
{"formula": "YMnIrSi2", "space_group": "I-4m2", "property": "Bader charges", "method": {"name": "r²SCAN, with Bader's analysis of the density", "program": "our DFT code", "known_error": "In our tests on over 100 crystals, our DFT code's and VASP's mean charges of an element differed by 0.01 e in the median, and by about 0.3 e at most, in perchlorates, where our DFT code's match a calculation with all the electrons."}, "notes": ["A Bader charge is not an oxidation state: in a salt it's usually smaller, and in an alloy it also counts how the atoms share the space.", "Our own script averages the atoms' charges, and gives any maximum of the density on a bond between two like atoms of a non-metal or metalloid to those atoms.", "Electrons between the atoms, as in an electride, count as an atom's unless the density has a maximum there.", "The values leave out spin–orbit coupling.", "The remaining notes are on the crystal's structure and ground state.", "r²SCAN can give a metal moments that are too large, or that the real one lacks, and can choose the wrong order."], "values": {"mean_charges_e": {"Y": 1.72, "Mn": 0.53, "Ir": -1.82, "Si": -0.22}, "mean_basin_volumes_Å3": {"Y": 14.6, "Mn": 11.9, "Ir": 23.3, "Si": 15.9}}, "structure": {"cell": {"a": 3.969, "c": 10.363}, "sites": [["Y", "2a", 0, 0, 0], ["Mn", "2c", 0, 0.5, 0.25], ["Ir", "2d", 0, 0.5, 0.75], ["Si", "4e", 0, 0, 0.3844]], "relaxed_in": "r²SCAN", "starting_structure": "a calculated one from the Open Quantum Materials Database"}, "ground_state": {"method": "r²SCAN", "program": "our DFT code", "energy_above_hull_meV_per_atom": 0, "magnetic_order": "antiferromagnetic"}, "run_times": {"this_property": ["Our DFT code, r²SCAN single point with Bader charges (10 atoms, 675 k-points, spin-polarised): 43 s on 16 vCPUs (AMD EPYC)."]}}